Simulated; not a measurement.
{"formula": "SrCuMg30O32", "space_group": "P4/mmm", "property": "orbital make-up of the electronic states", "method": {"name": "r²SCAN+U (U = 3 eV on Cu), with Löwdin's projections of the states", "program": "our DFT code", "known_error": "In our tests on eleven compounds of Cr to Ni, VASP's U, which acts on other orbitals than our DFT code's, gave the d states 1 to 9 points more of the valence edge, in one made the lowest empty state another band's, and moved the d states' centre up by up to 0.4 eV and the anion's p down by up to 0.6 in the five where those were compared, while another choice of orbitals often changes a share by 10 to 60% of itself."}, "notes": ["Our DFT code projects the states on free atoms' orbitals, made orthogonal by Löwdin's method, and our own script averages over energy, so counts and shares are approximate.", "A shell's centre is the mean energy of the middle 80% of its filled states, over all its element's atoms, and its marks are the means around their 10% and 90% points. Its count includes its share of the bonds, so a formally empty shell has one too.", "What a shell has below the lowest energy that is counted, as in the 2s bands of N, O and F, is left out, so its count can be short.", "Energies are from the valence-band top, and states are counted down to −12 eV. A shell may have gaps between its marks, so its centre is a mean and needn't be a level. Weight in a distant band can pull a mark far out, and the centre too.", "The U lowers the filled states of the shell that it acts on and raises the empty ones, so these figures depend on its size.", "The shares of the highest filled and the lowest empty state are means over any states that are degenerate with them. Those within 0.3 eV can differ, since a flatter band nearby can outweigh that state.", "The rest of the states lies in shells that aren't named, such as most elements' outer s, or in no orbital, as between the atoms. Most metals' empty p shells aren't projected on, so their neighbours' counts and shares take in part of that weight.", "The empty d shell of Sr is projected on for the shares, and not for the counts.", "The d shell of Sr is wide enough to take in part of the neighbours' states, so its weight in the filled states can be too high.", "The remaining notes are on the crystal's structure and ground state.", "In our tests on ten oxides and oxychlorides of divalent Cu, the gap in r²SCAN with a U missed measured ones by 0.4 eV on average, and was from 1.0 too narrow to 0.4 too wide.", "r²SCAN+U can choose the wrong magnetic order, or give one to a crystal that really has none."], "caution": "The crystal's structure or ground state is in some doubt; see the notes after the results.", "structure": {"cell": {"a": 8.474, "c": 8.542}, "sites": [["Sr", "1a", 0, 0, 0], ["Cu", "1c", 0.5, 0.5, 0], ["Mg", "1b", 0, 0, 0.5], ["Mg", "1d", 0.5, 0.5, 0.5], ["Mg", "2e", 0, 0.5, 0.5], ["Mg", "2f", 0, 0.5, 0], ["Mg", "4j", 0.2557, 0.2557, 0], ["Mg", "4k", 0.2505, 0.2505, 0.5], ["Mg", "8s", 0.2553, 0, 0.2554], ["Mg", "8t", 0.2526, 0.5, 0.2518], ["O", "2g", 0, 0, 0.2701], ["O", "2h", 0.5, 0.5, 0.2636], ["O", "4i", 0, 0.5, 0.2525], ["O", "4l", 0.2711, 0, 0], ["O", "4m", 0.2534, 0, 0.5], ["O", "4n", 0.2567, 0.5, 0], ["O", "4o", 0.2487, 0.5, 0.5], ["O", "8r", 0.25, 0.25, 0.2493]], "relaxed_in": "r²SCAN+U (U = 3 eV on Cu)", "starting_structure": "a calculated one from the Materials Project"}, "values": {"filled_shells": {"Cu 3d": {"electrons_per_atom": 9.2, "centre_eV": -3.57, "lower_mark_eV": -5.5, "upper_mark_eV": -1.2}, "O 2p": {"electrons_per_atom": 5.5, "centre_eV": -2.56, "lower_mark_eV": -4.5, "upper_mark_eV": -1.3}}, "shares_within_0.3_eV_of_the_valence_band_top_percent": {"O 2p": 62, "Cu 3d": 35, "the rest": 4}, "shares_within_0.3_eV_of_the_conduction_band_bottom_percent": {"Cu 3d": 67, "O 2p": 29, "the rest": 4}, "shares_of_the_highest_filled_state_percent": {"O 2p": 64, "Cu 3d": 34, "the rest": 3}, "shares_of_the_lowest_empty_state_percent": {"Cu 3d": 67, "O 2p": 28, "the rest": 5}, "other_spins_edge_below_the_valence_band_top_eV": 0.35, "other_spins_edge_above_the_conduction_band_bottom_eV": 2.71, "top_and_bottom_have_opposite_spins": false}, "ground_state": {"method": "r²SCAN+U", "program": "our DFT code", "energy_above_hull_meV_per_atom": 52, "magnetic_order": "ferromagnetic", "kind_of_order_is_decided_in_this_method": false}, "notes_on_the_results": {"notes": ["The remaining notes are on the crystal's structure and ground state.", "The magnetic order is undecided, since the lowest states are too close to rank with confidence. The spins lie 8.5 Å or more apart and hardly couple, so they would be paramagnetic at all but the lowest temperatures.", "The electrons with a U may settle in several states, and this is the lowest that a search found in this cell."]}, "run_times": {"this_property": ["Our DFT code, r²SCAN+U single point with density of states, 2 runs (64 atoms, 3×3×3 k-mesh, 7×7×7 k-mesh for the density of states, spin-polarised): 87 s to 1.9 min each on 16 vCPUs (AMD EPYC).", "Of these, the runs added for the analysis of the shells (methods run: r²SCAN+U) used 23 vCPU-minutes.", "Of these, the runs added for the analysis of the band edges (methods run: r²SCAN+U) used 30 vCPU-minutes.", "A calculation may also rest on runs that weren't added for it."]}}